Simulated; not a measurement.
{"material": "amorphous Hf₅₁Nb₂₈Si₁₆Al₅ oxide", "family": "amorphous high-κ oxides", "design": {"base": "Hf", "second": "Al", "second_percent": 5, "third": "Si", "third_percent": 16, "fourth": "Nb", "fourth_percent": 28, "nitrogen": 0}, "nominal_atomic_percent": {"Al": 1.61, "Hf": 16.37, "Nb": 8.99, "O": 67.9, "Si": 5.14}, "method": "One cell of this glass, which learned potentials quenched from the melt and DFT then relaxed. One cell's values scatter about the glass's. Springs kept the hot anions from pairing. So fast a quench leaves more disorder than a real glass has, and the composition may really crystallise or unmix. VASP then calculated the cells in r²SCAN+rVV10 at one k-point, without spin. A cell counts as relaxed if no force is over 0.15 eV/Å. A learned potential proposes how the ions follow a strain or a field, and directions in which it slides are pinned. That can leave one cell's modulus a fifth too high. The moduli are Voigt's averages, an upper bound. Neighbours are counted within 1.32 times the cation's usual distance to its three nearest anions, and their means are over the cations. The mean bond length averages each kind of bond's median. The formation energy is from the elements' crystals and molecules, whose runs had their own cutoff and k-meshes, with no correction. The electrons' responses are plain r²SCAN's. The spectrum is of independent electrons on a finer mesh, with the empty bands raised by HSE06's shift. Tauc's line is fitted where α is 30,000 to 200,000 per cm, and no gap is given where it ends well below the cells' lowest transitions. The index is at 633 nm, from ε∞ in a finite field, with that spectrum's dispersion.", "check_against_measurements": {"summary": "Against measurements on dense films and bulk glasses of oxides and oxynitrides, this method's mean error, and its root-mean-square error in a change, were: density 1% low and 5% (45 cases); Young's modulus 18% low and 21% (29 cases); index 1% high and 3% (34 cases); dielectric constant κ 3% low and 37% (76 cases); Tauc gap 13% low and 23% (31 cases, and 1 with no value). Over amorphous materials of all sorts, they were 1% high and 2% for 50 bond lengths, and 1% high and 13% for 53 coordination numbers. No formation energy or thermal conductivity was compared.", "properties": {"density": {"bar": "met", "least_change_taken_as_resolved": "12%"}, "Young's modulus": {"bar": "missed, with an error in a change of 21% (23% among films), against a bar of 11% and 64% for predicting no change", "least_change_taken_as_resolved": "26%"}, "refractive index": {"bar": "missed, with an error in a change of 4.1% among films, against a bar of 3.5% and 19% for predicting no change", "least_change_taken_as_resolved": "7%"}, "dielectric constant κ": {"bar": "missed, with an error in a change of 37% (45% among films), against a bar of 15% and 90% for predicting no change", "least_change_taken_as_resolved": "57%"}, "Tauc gap": {"bar": "missed, with an error in a change of 23%, against a bar of 9% and 39% for predicting no change", "least_change_taken_as_resolved": "26%"}, "mean bond length": {"bar": "missed, with an error in a change of 2.7% among films, against a bar of 2% and 22% for predicting no change", "least_change_taken_as_resolved": "4%"}, "mean coordination number": {"bar": "missed, with an error in a change of 13% (15% among films), against a bar of 10% and 69% for predicting no change", "least_change_taken_as_resolved": "17%"}}}, "atoms_in_the_cell": {"Al": 1, "Hf": 16, "Nb": 9, "O": 66, "Si": 5}, "density_g_per_cm3": 6.43, "youngs_modulus_gpa": 94.775, "mean_coordination": 5.548, "mean_bond_length_angstrom": 1.988, "formation_energy_ev_per_atom": -3.296, "bulk_modulus_gpa": 78.367, "shear_modulus_gpa": 36.496, "failures": [], "structure_from_the_learned_potential": {"cubic_cell_side_angstrom": 10.843, "positions_angstrom": {"Al": [[0.784, 0.947, 8.163]], "Hf": [[0.754, 9.952, 5.167], [5.915, 0.369, 1.64], [6.911, 8.066, 2.405], [0.207, 0.917, 2.394], [10.289, 4.103, 7.752], [5.746, 9.404, 7.056], [4.14, 3.314, 9.186], [7.237, 4.779, 2.559], [6.791, 2.095, 7.078], [3.536, 3.538, 1.743], [2.713, 1.743, 5.461], [7.955, 10.385, 4.49], [2.96, 0.621, 0.501], [7.82, 3.907, 9.751], [0.542, 3.203, 10.706], [7.596, 6.604, 7.593]], "Nb": [[8.75, 0.642, 10.146], [4.197, 8.522, 0.749], [0.886, 8.564, 1.852], [4.038, 9.153, 4.397], [9.221, 8.44, 10.582], [0.422, 5.127, 2.898], [9.563, 9.241, 7.514], [9.197, 2.572, 4.496], [4.537, 6.286, 6.966]], "O": [[0.352, 8.699, 6.899], [7.754, 8.687, 6.946], [9.237, 7.562, 8.716], [5.712, 7.551, 8.004], [5.456, 2.639, 5.609], [10.172, 1.642, 0.343], [1.315, 10.458, 1.224], [3.633, 2.486, 3.733], [4.857, 4.391, 0.115], [0.544, 2.614, 8.627], [6.803, 5.762, 9.68], [0.629, 5.349, 4.802], [3.53, 1.905, 7.554], [7.721, 3.571, 4.138], [2.592, 3.455, 10.508], [6.132, 1.359, 3.375], [6.019, 9.145, 0.732], [0.128, 4.651, 1.108], [8.328, 7.517, 0.998], [4.48, 6.98, 10.487], [4.025, 10.378, 1.897], [0.306, 7.025, 2.711], [4.925, 8.252, 2.941], [2.056, 0.508, 9.278], [8.24, 9.755, 9.369], [0.185, 8.053, 0.14], [9.456, 10.091, 0.632], [4.485, 1.864, 1.23], [3.966, 10.039, 7.791], [8.741, 6.467, 5.913], [5.397, 3.904, 2.951], [6.16, 6.226, 1.427], [7.237, 1.04, 0.241], [10.21, 10.81, 8.49], [1.746, 2.116, 1.492], [6.099, 3.214, 8.702], [9.847, 4.237, 9.749], [9.966, 2.988, 6.13], [7.765, 3.945, 0.882], [9.604, 10.107, 5.711], [9.128, 5.623, 3.315], [9.217, 0.932, 3.423], [8.322, 4.705, 7.832], [6.907, 6.466, 3.819], [1.386, 0.508, 6.582], [3.935, 5.067, 8.246], [3.806, 0.036, 4.989], [4.39, 8.127, 5.946], [6.33, 0.376, 7.648], [2.602, 7.933, 1.703], [2.026, 3.492, 5.937], [0.875, 5.363, 7.37], [7.285, 10.055, 2.622], [4.353, 1.18, 9.758], [7.977, 1.32, 5.623], [2.213, 8.782, 4.341], [8.4, 2.054, 8.817], [6.141, 9.759, 5.092], [6.088, 5.571, 6.43], [3.386, 9.578, 10.421], [1.248, 0.921, 4.157], [10.555, 3.105, 3.249], [8.488, 8.294, 3.907], [2.266, 4.81, 2.64], [0.02, 9.738, 3.21], [3.053, 5.909, 5.814]], "Si": [[5.271, 2.59, 3.992], [8.46, 6.712, 4.369], [3.536, 0.534, 8.498], [5.592, 5.85, 10.789], [1.678, 5.065, 5.98]]}}, "structure_relaxed_by_dft": {"cubic_cell_side_angstrom": 10.827, "positions_angstrom": {"Al": [[0.788, 0.967, 8.157]], "Hf": [[0.743, 9.963, 5.171], [5.923, 0.367, 1.599], [6.945, 8.075, 2.371], [0.182, 0.919, 2.392], [10.258, 4.102, 7.75], [5.711, 9.398, 6.992], [4.133, 3.289, 9.185], [7.206, 4.783, 2.569], [6.789, 2.094, 7.074], [3.52, 3.53, 1.752], [2.726, 1.75, 5.464], [7.952, 10.382, 4.454], [2.946, 0.608, 0.533], [7.804, 3.877, 9.747], [0.547, 3.205, 10.697], [7.566, 6.588, 7.601]], "Nb": [[8.756, 0.619, 10.104], [4.199, 8.483, 0.757], [0.959, 8.545, 2.004], [4.03, 9.151, 4.311], [9.307, 8.398, 10.576], [0.398, 5.083, 2.895], [9.538, 9.229, 7.507], [9.161, 2.588, 4.5], [4.511, 6.273, 6.945]], "O": [[0.355, 8.703, 6.879], [7.728, 8.693, 6.936], [9.237, 7.529, 8.703], [5.677, 7.544, 7.956], [5.413, 2.6, 5.602], [10.156, 1.643, 0.355], [1.33, 10.426, 1.301], [3.624, 2.444, 3.714], [4.859, 4.381, 0.113], [0.56, 2.63, 8.627], [6.803, 5.748, 9.651], [0.598, 5.337, 4.802], [3.528, 1.88, 7.561], [7.675, 3.586, 4.173], [2.598, 3.454, 10.514], [6.143, 1.357, 3.345], [6.02, 9.15, 0.711], [0.166, 4.699, 1.075], [8.363, 7.491, 0.986], [4.488, 6.965, 10.448], [4.033, 10.345, 1.941], [0.282, 7.007, 2.752], [4.96, 8.225, 2.9], [2.043, 0.508, 9.287], [8.263, 9.715, 9.342], [0.253, 8.073, 0.243], [9.441, 10.086, 0.621], [4.47, 1.851, 1.236], [3.95, 9.99, 7.797], [8.715, 6.47, 5.92], [5.378, 3.897, 2.954], [6.172, 6.228, 1.414], [7.227, 1.051, 0.189], [10.198, 10.817, 8.473], [1.732, 2.11, 1.486], [6.085, 3.193, 8.697], [9.815, 4.219, 9.747], [9.958, 2.991, 6.122], [7.74, 3.935, 0.895], [9.586, 10.131, 5.717], [9.104, 5.598, 3.324], [9.179, 0.958, 3.411], [8.291, 4.688, 7.818], [6.9, 6.479, 3.803], [1.38, 0.534, 6.578], [3.931, 5.024, 8.206], [3.784, 0.009, 5.022], [4.352, 8.124, 5.857], [6.316, 0.369, 7.622], [2.647, 7.845, 1.717], [2.046, 3.505, 5.928], [0.865, 5.366, 7.374], [7.311, 10.058, 2.579], [4.352, 1.148, 9.77], [7.963, 1.327, 5.604], [2.168, 8.832, 4.156], [8.409, 2.056, 8.767], [6.131, 9.744, 5.03], [6.065, 5.547, 6.414], [3.374, 9.568, 10.443], [1.232, 0.945, 4.162], [10.512, 3.108, 3.213], [8.489, 8.295, 3.905], [2.251, 4.775, 2.676], [10.779, 9.749, 3.245], [3.013, 5.948, 5.798]], "Si": [[5.262, 2.57, 3.978], [8.449, 6.71, 4.371], [3.531, 0.506, 8.509], [5.597, 5.836, 10.766], [1.66, 5.072, 5.978]]}}, "run_times": ["melt and quench on the learned potential PET-MAD-S 1.6 (with VASP's single points, to correct its pressure), 6 runs (96 to 103 atoms): 3,744 to 7,792 s each on 4 vCPUs (AMD EPYC, Intel Xeon).", "r²SCAN+rVV10 relaxation in VASP, 6 runs (96 to 103 atoms): 332 to 2,267 s each on 16 vCPUs (AMD EPYC, Intel Xeon).", "r²SCAN response to a field in VASP, 4 runs (96 to 103 atoms): 1,593 to 3,016 s each on 16 vCPUs (AMD EPYC, Intel Xeon).", "r²SCAN response to a field in VASP (again, by damped steps, as the Born charges had missed their sum rule) (97 atoms): 5,295 s on 16 vCPUs (AMD EPYC).", "r²SCAN+rVV10 force constants in VASP, 4 runs (96 to 103 atoms): 659 to 1,319 s each on 16 vCPUs (AMD EPYC).", "r²SCAN+rVV10 elastic constants in VASP, 6 runs (96 to 103 atoms): 1,036 to 1,570 s each on 16 vCPUs (AMD EPYC).", "HSE06 levels in VASP, 4 runs (96 to 103 atoms): 246 to 378 s each on 16 vCPUs (AMD EPYC, Intel Xeon).", "r²SCAN optical spectrum in VASP, 4 runs (96 to 103 atoms): 970 to 1,243 s each on 16 vCPUs (AMD EPYC)."]}